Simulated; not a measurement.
{"formula": "La3Pt4Al4", "space_group": "Immm", "property": "electric field gradients and quadrupole couplings", "method": {"name": "r²SCAN", "program": "dft", "known_error": "These runs use's own PAW data, which differ from the ground state's."}, "notes": ["The gradients are for atoms at rest. Vzz is the tensor's principal value of largest size. A coupling is the size of eQVzz/h, for the isotope's tabulated quadrupole moment Q (Stone, IAEA, INDC(NDS)-0833, 2021). A site's number counts its element's sites in the structure's order.", "Spin–orbit coupling is left out, which can move the gradients at and beside Pt. In our tests it moved some heavy elements' by next to nothing, and Bi's in Bi₂Se₃ by over half."], "caution": "Some of these results are doubtful; see the notes after them.", "values": {"sites": {"La1": {"Vzz_1e21_V_per_m2": -5.57, "asymmetry": 0.59, "isotope": "139La", "quadrupole_coupling_size_MHz": 27.7, "highest_NQR_line_MHz": 5.72}, "La2": {"Vzz_1e21_V_per_m2": -14.1, "asymmetry": 0.54, "isotope": "139La", "quadrupole_coupling_size_MHz": 70.1, "highest_NQR_line_MHz": 14.6}, "Pt1": {"Vzz_1e21_V_per_m2": -51.2, "asymmetry": 0.32, "Vzz_axis": "along c"}, "Pt2": {"Vzz_1e21_V_per_m2": 24.4, "asymmetry": 0.36, "Vzz_axis": "along c"}, "Al": {"Vzz_1e21_V_per_m2": 1.29, "asymmetry": 0.51, "isotope": "27Al", "quadrupole_coupling_size_MHz": 4.58, "highest_NQR_line_MHz": 1.31}}}, "structure": {"cell": {"a": 4.218, "b": 7.406, "c": 14.451}, "sites": [["La", "2a", 0, 0, 0], ["La", "4j", 0.5, 0, 0.3829], ["Pt", "4h", 0, 0.2189, 0.5], ["Pt", "4i", 0, 0, 0.2208], ["Al", "8l", 0, 0.307, 0.3189]], "relaxed_in": "r²SCAN", "starting_structure": "a calculated one from the Alexandria database"}, "ground_state": {"method": "r²SCAN", "program": "dft", "energy_above_hull_meV_per_atom": 0, "magnetic_order": "none"}, "notes_on_the_results": {"notes": ["By Löwdin's projections in the DFT code, Pt1's d orbitals hold 9.02 electrons, and dxy + dx²−y² − (dxz + dyz)/2 − dz² is +0.03, with z along the axis of Vzz; Pt2's d orbitals hold 9.00 electrons, and dxy + dx²−y² − (dxz + dyz)/2 − dz² is −0.07, with z along the axis of Vzz. These counts move charge from anions to cations, so they compare only between sites with like neighbours, and to about 0.03 electron. A positive imbalance makes Vzz more positive, but uneven p orbitals, which aren't counted, often outweigh it.", "The gradient at Pt1 and Pt2 is what is left of large parts that cancel.", "At La1, La2 and Al, a coarser mesh of k-points may change the gradient by up to a quarter, or by 0.04 × 10²¹ V/m² where it is small.", "We haven't compared a gradient at Pt1 and Pt2 with measurement, so the known error doesn't cover it."]}, "run_times": {"this_property": ["r²SCAN single point with electric field gradients (11 atoms, 960 k-points): 2.0 min on 4 vCPUs (Intel Xeon).", "r²SCAN single point with electric field gradients on a coarser k-mesh as a check (11 atoms, 432 k-points): 62 s on 4 vCPUs (Intel Xeon).", "r²SCAN single point (11 atoms, 432 k-points): 14 s on 16 vCPUs (AMD EPYC).", "Together these used 16 vCPU-minutes."]}}